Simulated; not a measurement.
{"formula": "Ti15NbO32", "space_group": "P-4m2", "property": "orbital make-up of the electronic states", "method": {"name": "r²SCAN+U (U = 1.4 eV on Ti), with Löwdin's projections of the states", "program": "our DFT code", "known_error": "In our tests on eleven compounds of Cr to Ni, VASP's U, which acts on other orbitals than our DFT code's, gave the d states 1 to 9 points more of the valence edge, in one made the lowest empty state another band's, and moved the d states' centre up by up to 0.4 eV and the anion's p down by up to 0.6 in the five where those were compared, while another choice of orbitals often changes a share by 10 to 60% of itself."}, "notes": ["Our DFT code projects the states on free atoms' orbitals, made orthogonal by Löwdin's method, and our own script averages over energy, so counts and shares are approximate.", "A shell's centre is the mean energy of the middle 80% of its filled states, over all its element's atoms, and its marks are the means around their 10% and 90% points. Its count includes its share of the bonds, so a formally empty shell has one too.", "What a shell has below the lowest energy that is counted, as in the 2s bands of N, O and F, is left out, so its count can be short.", "Energies are from the Fermi level, and states are counted down to −12 eV. A shell may have gaps between its marks, so its centre is a mean and needn't be a level. Weight in a distant band can pull a mark far out, and the centre too.", "The U lowers the filled states of the shell that it acts on and raises the empty ones, so these figures depend on its size.", "Densities of states are of both spins, and are converged to about 5%, except beside narrow peaks and in dips. Those at the Fermi level are averaged over about 0.1 eV, so beside a steep edge they take in its tail.", "The rest of the states lies in shells that aren't named, such as most elements' outer s, or in no orbital, as between the atoms. Most metals' empty p shells aren't projected on, so their neighbours' counts and shares take in part of that weight."], "caution": "The crystal's structure or ground state is in some doubt; see the notes after the results.", "values": {"filled_shells": {"Ti 3d": {"electrons_per_atom": 1.9, "centre_eV": -6.29, "lower_mark_eV": -7.6, "upper_mark_eV": -4.1}, "Nb 4d": {"electrons_per_atom": 2.5, "centre_eV": -7.15, "lower_mark_eV": -8.2, "upper_mark_eV": -4.6}, "O 2p": {"electrons_per_atom": 4.9, "centre_eV": -5.5, "lower_mark_eV": -7.5, "upper_mark_eV": -3.7}}, "states_at_the_fermi_level_per_eV_per_atom": 0.098, "mean_states_per_eV_per_atom_in_ranges_from_the_fermi_level": {"−1.5 to 0 eV": 0.014, "−0.3 to 0 eV": 0.062, "0 to 0.3 eV": 0.19, "0 to 1.5 eV": 1.02}, "shares_at_the_fermi_level_percent": {"Ti 3d": 88, "Nb 4d": 6, "O 2p": 6, "the rest": 1}, "states_at_the_fermi_level_per_eV_per_atom_of_its_element": {"Ti 3d": 0.27, "Nb 4d": 0.29, "O 2p": 0.008}}, "structure": {"cell": {"a": 7.601, "c": 9.61}, "sites": [["Ti", "1a", 0, 0, 0], ["Ti", "2g", 0, 0.5, 0.001], ["Ti", "4i", 0.2478, 0.2478, 0.5], ["Ti", "4j", 0.2494, 0, 0.7508], ["Ti", "4k", 0.2459, 0.5, 0.7429], ["Nb", "1b", 0.5, 0.5, 0], ["O", "2e", 0, 0, 0.207], ["O", "2f", 0.5, 0.5, 0.2097], ["O", "2g", 0, 0.5, 0.2062], ["O", "2g", 0, 0.5, 0.791], ["O", "4j", 0.2495, 0, 0.5426], ["O", "4j", 0.2504, 0, 0.9575], ["O", "4k", 0.249, 0.5, 0.9556], ["O", "4k", 0.2488, 0.5, 0.5418], ["O", "8l", 0.2496, 0.2499, 0.2933]], "relaxed_in": "r²SCAN+U (U = 1.4 eV on Ti)", "starting_structure": "a calculated one from the Materials Project"}, "ground_state": {"method": "r²SCAN+U", "program": "our DFT code", "energy_above_hull_meV_per_atom": 0, "magnetic_order": "none"}, "notes_on_the_results": {"notes": ["Within 1.5 eV of the Fermi level the density of states, per eV and atom and averaged over about 0.1 eV, is highest (2.21) at +1.05 eV. It stays above half of that from +0.53 to +1.28 eV. Unaveraged, it is under 0.002, as in a gap or a very light band, from about −3.18 to −0.43 eV.", "The remaining notes are on the crystal's structure and ground state.", "The ground state's Fermi level lies about 0.4 eV above a gap of about 2.7 eV, with 1 electron between them for every 48 atoms. A functional without exact exchange, or a high symmetry, can spread out a carrier that the real crystal traps.", "The crystal comes out as a metal with its U, which suits insulators: a U favours moments, and an order of charges or orbitals that would open a gap can be missed."]}, "run_times": {"this_property": ["Our DFT code, r²SCAN+U single point with density of states (48 atoms, 100 k-points, 567-point k-mesh for the density of states): 3.5 min on 16 vCPUs (AMD EPYC)."]}}